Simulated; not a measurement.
{"formula": "KMn(SO4)2", "space_group": "P-1", "property": "magnetic ground state among collinear orders", "method": {"name": "r²SCAN+U (U = 1.7 eV on Mn)", "program": "dft", "known_error": "On oxides and halides with a U in our tests, it told rightly whether a magnet has a net moment or is an antiferromagnet in 158 of 184, missed measured ordered moments by 0.3 μB on average, and gave an order to 10 of 11 that really have none. Its competing phases and elements may have used any of our builds. Put on one zero, their energies agreed within 0.13 meV per atom in nine of ten, but about one magnetic run in fifty ended in another state."}, "notes": ["The moments are spins alone, and a site's is that within a sphere whose radius is about 0.4 of its atom's shortest bond.", "In our tests on oxides, the gap in r²SCAN with a U missed measured ones by 0.5 eV on average, and was about as often too wide as too narrow."], "caution": "Some of these results are doubtful; see the notes after them.", "values": {"magnetic_order": "ferromagnetic", "kind_of_order_is_decided_in_this_method": false, "net_moment_μB_per_formula_unit": 4.0, "magnetisation_T": 0.28, "site_moments_μB": {"Mn": 3.38}, "list_of_orders": [{"order": "spins opposed in none of the Mn–Mn pairs at 4.68 Å, none at 4.87 Å and all at 7.90 Å", "energy_meV_per_magnetic_atom": 0.0}, {"order": "parallel spins", "energy_meV_per_magnetic_atom": 0}, {"order": "spins opposed in half of the Mn–Mn pairs at 4.68 Å, half at 4.87 Å and none at 7.90 Å", "energy_meV_per_magnetic_atom": 1.1}, {"order": "spins opposed in none of the Mn–Mn pairs at 4.68 Å, all at 4.87 Å and all at 7.90 Å", "energy_meV_per_magnetic_atom": 1.6}, {"order": "spins opposed in all of the Mn–Mn pairs at 4.68 Å, none at 4.87 Å and all at 7.90 Å", "energy_meV_per_magnetic_atom": 1.8}]}, "structure": {"cell": {"a": 4.678, "b": 4.873, "c": 7.896, "alpha": 82.94, "beta": 85.67, "gamma": 66.69}, "sites": [["K", "1a", 0, 0, 0], ["Mn", "1b", 0, 0, 0.5], ["S", "2i", 0.3803, 0.3698, 0.2969], ["O", "2i", 0.2372, 0.2434, 0.4448], ["O", "2i", 0.2701, 0.7895, 0.6884], ["O", "2i", 0.293, 0.6895, 0.3155], ["O", "2i", 0.3008, 0.3228, 0.1324]], "relaxed_in": "r²SCAN+U (U = 1.7 eV on Mn)", "starting_structure": "a calculated one from the Open Quantum Materials Database"}, "ground_state": {"method": "r²SCAN+U", "program": "dft", "energy_above_hull_meV_per_atom": 0}, "notes_on_the_results": {"notes": ["By their coarse meshes of k-points, the list's energies can be several meV off.", "The magnetic order is undecided, since the lowest states are too close to rank with confidence. One of them has opposed spins and no net moment, and the values are for another.", "This is the lowest state found from nine collinear starts. The list's distances and energies, per Mn, are from rougher runs with fewer k-points, on the structure relaxed from parallel spins. With the full k-points, and relaxed only where that promised a gain, the best other state lies within 0.1 meV per Mn of it. In the rougher runs, an opposed order at +2.1 meV per Mn has a gap in r²SCAN+U that is 0.33 eV wider than parallel spins'. The list leaves out further states, from +1.6 up.", "The electrons with a U may settle in several states, and this is the lowest that a search found in this cell."]}}